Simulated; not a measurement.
{"formula": "InBO3", "space_group": "R-3c", "property": "point defect", "of": {"defect": "Sn on In's site"}, "method": {"name": "HSE06 supercell at one k-point, with the atoms held where r²SCAN left them after a search in PBEsol, and corrected for its size", "program": "VASP 6.6.1, with our DFT code for the band gap and the permittivities, and pydefect 0.10.1 for the correction", "known_error": "Twenty donors' levels were 0.13 eV from measured ones on average, but the eight deeper than 0.1 eV were 0.3 off and the worst 1.2."}, "notes": ["Charges from +1 to −1 were calculated, in a supercell of 80 atoms whose images lie 9.7 Å apart. There, at one mean-value k-point, away from Γ, VASP relaxed eight defect structures with PBEsol, and then, with r²SCAN, the best at each charge that the defect held. A relaxation stops, often at its first step in the second functional, once it is predicted to gain under 4 meV more in the first or 8 meV in the second, and that gain is counted. One that runs out of steps may have up to 50 meV left. The size correction (after Kumagai and Oba) uses a static permittivity of 9.3 to 9.5 by axis.", "Only the nearest neighbours are listed, so longer bonds may be left out.", "The remaining notes are on the crystal's structure and ground state.", "The gap in r²SCAN is typically 20 to 30% too narrow, by our tests."], "caution": "Some of these results are doubtful; see the notes after them.", "structure": {"cell": {"a": 4.841, "c": 15.511}, "sites": [["In", "6b", 0, 0, 0], ["B", "6a", 0, 0, 0.25], ["O", "18e", 0.2844, 0, 0.25]], "relaxed_in": "r²SCAN", "starting_structure": "a measured one from the Crystallography Open Database"}, "values": {"host_band_gap_eV": 4.7, "stable_charges": null, "transition_levels": [{"charges": "+1/-1", "above_valence_band_eV": null, "below_conduction_band_eV": null}]}, "ground_state": {"method": "r²SCAN", "program": "our DFT code", "energy_above_hull_meV_per_atom": 0, "magnetic_order": "none"}, "notes_on_the_results": {"notes": ["VASP then ran HSE06 on three of the defect's structures and on the perfect cell, with the atoms held. Those are the states that were stable in r²SCAN or might become so, and the hybrid hasn't tested any other charge. The valence-band top is the perfect cell's highest level, moved by r²SCAN's step from its k-point to the true top, and the gap of 4.7 eV is HSE06's by our DFT code.", "As the Fermi level rises through the gap, the defect's charge seems to go from +1 to −1. (+1/−1) isn't settled: at a charge of 0, the study in r²SCAN, with self-interaction taken out, traps its electron, and the hybrid binds it less than that study does, and by under 0.6 eV if at all, on a structure from that study. Whatever that state's energy, the charges +1 and −1 cross 4.19 eV above the valence-band top and 0.51 eV below the conduction-band bottom, so the donor level is at least that deep. The charge of −1 may not be stable at all, since the state at a charge of 0 may lie lower.", "Counting from the valence-band top, the study from r²SCAN's energies, in the same gap, has (+1/0) at 3.75 eV. That study's energy at a charge of 0 isn't plain r²SCAN's, whose self-interaction tends to spread a carrier. The trapped electron's energy is taken from its orbital, as calculated in the same structure without that carrier. Not all of that study's levels are settled.", "At a charge of +1, it has 6 O at 2.09 Å, where In had 6 O at 2.17 Å. At a charge of −1, it has 6 O at 2.35 to 2.38 Å, where In had 6 O at 2.17 Å.", "With self-interaction taken out, the study in r²SCAN traps an electron 0.95 eV from the conduction-band bottom, at a charge of 0. Methods can differ by half an eV or more on such a carrier, even on one structure.", "These further numbers aren't settled. A state at a charge of 0 isn't counted, since a carrier is bound less than in r²SCAN with its self-interaction taken out. If it is counted, then by HSE06's own states, at +1, 0 and −1, the metastable (+1/0) lies 0.35 eV below the conduction-band bottom.", "No starting structure put a second electron into the first one's distortion, so a state with two may lie lower than any here, which would deepen its level or add one.", "HSE06 often makes so wide a gap too narrow, by a few tenths of an eV or, in the widest, by over 2 eV, so levels may lie further from one edge or both than is given, and one just inside the true gap may be missed."]}, "run_times": {"this_property": ["Our DFT code, r²SCAN single point (10 atoms, 108 k-points): 4 s on 4 vCPUs (AMD EPYC 9R45).", "Our DFT code, HSE06 single point (10 atoms, 4×4×4 k-mesh): 5 s on 16 vCPUs (AMD EPYC).", "Our DFT code, r²SCAN single point with band energies (10 atoms, 196 k-points, bands at 4 k-points): 6 s on 4 vCPUs (Intel Xeon 6975P-C).", "Our DFT code, r²SCAN DFPT Γ-point phonons, permittivity and Born charges with their ground state (10 atoms, 108 k-points, further k-points of its own for the field's response): 21 s on 4 vCPUs (Intel Xeon 6975P-C).", "pydefect, finite-size charge corrections, 13 runs: 2 to 4 s each on 4 vCPUs, summing to 36 s.", "Its runs, timed or not, include those on the perfect crystal, and the semilocal search for the defect's structures."]}}